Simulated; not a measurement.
{"formula": "Ni4RhZn5", "space_group": "P4/mmm", "property": "optical response and colour of a metal", "method": {"name": "r²SCAN", "program": "dft", "known_error": "In our tests on 21 metals, its reflectance near 633 nm missed the measured one by 4 percentage points in the median, but by 19 to 28 in copper, TiN and AuAl₂, and in an earlier test by 38 in VN."}, "notes": ["The spectrum is that of independent particles, without local fields or spin–orbit coupling. The free electrons' damping isn't calculated, but taken as 0.1 eV. The transitions between bands are smeared by 0.1 eV, and their lifetimes, which would smooth peaks and dips, are left out.", "A reflectance is a flat surface's at normal incidence, and the colour is that of its mirror reflection in daylight. They and ε are means over polarisations. The film is free-standing and has that mean ε, and the sunlight is AM1.5G. The sphere is far smaller than the wavelength, and a value for a range is a mean over photon energy.", "The lowest plasmon is taken as the first energy at which ε₁ rises through zero with an ε₂ under 2, or under 5 if that zero is sharp. The strongest peak of energy loss can lie far higher. Over 8 eV ε₁ often grazes zero, so the plasmon can be many eV wide, and another zero could have counted. Its energy hasn't been tested against measurement."], "values": {"unscreened_plasma_energy_of_free_electrons_eV": 4.94, "least_unscreened_plasma_energy_over_polarisations_eV": 4.22, "polarisation_of_plasmon_and_onset": "across c", "lowest_plasmon_eV": 13.73, "interband_onset_eV": null, "reflectance_percent": {"450 nm": 47, "550 nm": 56, "633 nm": 60, "650 nm": 61}, "permittivity_at_633_nm": {"ε1": -7.0, "ε2": 15}, "interband_ε2": {"0.5 eV": 57, "0.75 eV": 42, "1 eV": 32, "1.25 eV": 24, "1.5 eV": 21, "2 eV": 15, "3 eV": 7.6, "5 eV": 7.3}, "plasmonic_quality_−ε1/ε2_at_633_nm": 0.45, "colour_CIELAB": {"L*": 80, "a*": 0, "b*": 10, "C*": 10}, "sunlight_absorbed_by_an_opaque_piece_percent": 37, "daylight_through_a_10_nm_film_percent": 32, "width_of_hyperbolic_range_eV": 0.0, "absorption_of_a_small_sphere_in_water_um2_per_um3": {"400 to 700 nm": 24, "700 to 1350 nm": 5.3}, "mean_interband_ε2_from_800_to_2500_nm": 33}, "structure": {"cell": {"a": 2.917, "c": 14.007}, "sites": [["Ni", "2g", 0, 0, 0.2081], ["Ni", "2g", 0, 0, 0.4026], ["Rh", "1a", 0, 0, 0], ["Zn", "1d", 0.5, 0.5, 0.5], ["Zn", "2h", 0.5, 0.5, 0.1083], ["Zn", "2h", 0.5, 0.5, 0.3047]], "relaxed_in": "r²SCAN", "starting_structure": "a calculated one from the Alexandria database"}, "ground_state": {"method": "r²SCAN", "program": "dft", "energy_above_hull_meV_per_atom": 9, "magnetic_order": "none"}, "notes_on_the_results": {"notes": ["The free electrons' plasma energy is 4.94 eV (5.3 across c and 4.2 along c). The plasmon is given for light polarised across c, where the crystal conducts best. That polarisation's ε₁ first rises through zero at 3.16 eV, but with an ε₂ of 6.7 that is too damped to count as a plasmon. The lowest zero that is sharp, or has little loss, is the plasmon at 13.73 eV.", "Up to 8 eV, the mean ε₂ of the transitions between bands has a local peak of 12 at 3.9 eV. For light polarised across c, the ε₂ of the transitions between bands is already over 1 at 0.3 eV, the lowest energy that is looked at, so no onset is given. A clear window, in which it stays under 1 just above the plasmon, is looked for only where the plasmon lies under 5 eV.", "Between 0.5 and 5 eV, a small sphere of it in water absorbs with its most prominent peak at 3.08 eV, where its cross-section for each volume is 38 μm² per μm³ and ε is −0.62 + 7.0i for the polarisation that absorbs most. By 5 eV that cross-section has risen further, to 67. The sphere's plasmon needs ε₁ near −3.5 and a small ε₂.", "From 6.76 eV to 7.63 eV, ε₁ is negative for one polarisation and positive for another, and that is the widest of several such stretches. But to count as hyperbolic it has to be larger in size than ε₂ in both, and no such range is 0.05 eV wide. Within that stretch it comes nearest at 7.04 eV, where ε is −0.47 + 5.3i across c and 0.47 + 5.2i along c."]}, "run_times": {"this_property": ["r²SCAN single point with independent-particle optics (10 atoms, 484 k-points, 242-point k-mesh for the optics, 143 bands, k·p interpolation between the k-points): 2.1 min on 4 vCPUs (AMD EPYC)."]}}